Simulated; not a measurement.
{"formula": "LaV2Al20", "space_group": "Fd-3m", "property": "the elastic constants, and the bulk, shear and Young's moduli, in a hybrid", "method": {"name": "small strains in a hybrid, starting from the crystal as relaxed in PBE0", "program": "dft", "run_in": "PBE0", "in_general": "The crystal is strained slightly along each independent direction, in the hybrid that relaxed it and its own magnetic order. Each cell's atoms are relaxed on a coarse k-mesh, and r²SCAN's change of stress on a fine one corrects for that, except in a magnetic or correlated insulator, or where a strain nearly closes r²SCAN's gap. The moduli are Hill's means at 0 K. The DFT code relaxes the crystal and each strained cell's atoms, and gives the stresses. Our own scripts combine them and fit the constants.", "caveats": ["Those differ slightly, which adds to the error of any difference between the runs, and can by itself fail a check."]}, "caution": "Some of these results are doubtful; see the notes after them.", "structure": {"origin_choice": 2, "cell": {"a": 14.492}, "sites": [["La", "8a", 0.125, 0.125, 0.125], ["V", "16d", 0.5, 0.5, 0.5], ["Al", "16c", 0, 0, 0], ["Al", "48f", 0.4872, 0.125, 0.125], ["Al", "96g", 0.0585, 0.0585, 0.3261]], "relaxed_in": "PBE0", "starting_structure": "a measured one from the Crystallography Open Database"}, "values": {"bulk_modulus_in_GPa": null, "shear_modulus_in_GPa": null, "Young's_modulus_in_GPa": null}, "notes_on_the_results": {"notes": ["There are no reliable elastic constants in PBE0. A strained cell lies 1.3 meV per atom lower than it would if its stress were linear in the strain, so the stresses give no reliable elastic constants. That can happen where a strain lets an open shell's orbitals or spins settle into another state, or where the crystal is near an instability.", "A linear fit to the stresses all the same gives, in GPa, C₁₁ = 185, C₁₂ = 51.0, C₄₄ = 65.5 (atoms relaxed under strains of about 2%). Hill's mean of those gives a bulk modulus of 95.8 GPa and a shear modulus of 66.1 GPa. These numbers may be far off, and don't count as results."]}, "run_times": {"this_calculation": ["r²SCAN relaxation in a fixed cell for the elastic constants, 6 runs (46 atoms, 6×6×6 k-mesh, spin-polarised): from 2.8 min (3 steps) to 10 min (5 steps) on 16 vCPUs, summing to 30 min.", "PBE0 relaxation in a fixed cell for the elastic constants, 2 runs (46 atoms, 2×2×2 k-mesh, spin-polarised, 4 steps): 12 to 23 min each on 16 vCPUs.", "PBE0 relaxation in a fixed cell for the elastic constants, 2 runs (46 atoms, 2×2×2 k-mesh, spin-polarised, 5 steps): 12 to 25 min each on 32 vCPUs (AMD EPYC).", "r²SCAN single point for the elastic constants, 5 runs (46 atoms, 2×2×2 k-mesh, spin-polarised): 20 to 32 s each on 4 vCPUs (AMD EPYC), summing to 2.3 min.", "r²SCAN single point for the elastic constants, 4 runs (46 atoms, 16 k-points, spin-polarised): 10 to 12 s each on 16 vCPUs (AMD EPYC), summing to 44 s.", "r²SCAN single point for the elastic constants, 5 runs (46 atoms, 6×6×6 k-mesh, spin-polarised): 90 s to 1.9 min each on 16 vCPUs, summing to 8.4 min.", "PBE0 single point for the elastic constants, 3 runs (46 atoms, 16 k-points, spin-polarised): 6.8 to 14 min each on 32 vCPUs, summing to 33 min.", "Together these used 57 vCPU-hours."]}}